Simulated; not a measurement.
{"formula": "CsB3H8", "space_group": "Cmcm", "property": "lattice thermal conductivity", "of": {"temperature_K": 600}, "method": {"name": "the phonons' Boltzmann equation with three-phonon, four-phonon and isotope scattering, and wave-like tunnelling between branches, on forces from r²SCAN", "program": "The DFT code, phono3py 4.13 and FourPhonon 1.3, with our own scripts for the force constants", "known_error": "In our tests near 300 K, some in PBEsol, crystals that were too anharmonic for this method or had imaginary modes came out at 0.3 to 4 times the measured value."}, "notes": ["An element's sites are numbered in the order in which the structure lists them.", "Wavevectors q are in the reciprocal axes of the conventional cell.", "The remaining notes are on the crystal's structure and ground state.", "The crystal's relaxation began in space group Ama2 with 24 atoms in the primitive cell, and ended within 0.03 Å of the higher symmetry of space group Cmcm.", "The gap in r²SCAN is typically 20 to 30% too narrow, by our tests."], "caution": "Some of these results are doubtful; see the notes after them.", "structure": {"cell": {"a": 7.37, "b": 8.6, "c": 8.83}, "sites": [["Cs", "4c", 0, 0.1777, 0.25], ["B", "4c", 0, 0.6008, 0.25], ["B", "8f", 0, 0.2217, 0.6479], ["H", "8f", 0, 0.3552, 0.5888], ["H", "8g", 0.1366, 0.5244, 0.25], ["H", "16h", 0.1385, 0.1639, 0.6013]], "relaxed_in": "r²SCAN", "starting_structure": "a measured one from the Crystallography Open Database"}, "values": {"conductivity_W_per_m_K": null}, "ground_state": {"method": "r²SCAN", "program": "dft", "energy_above_hull_meV_per_atom": 41, "magnetic_order": "none"}, "notes_on_the_results": {"notes": ["The conductivity isn't settled, since at 600 K the calculated widths of its phonons are on average 66.4% of their frequencies, counting none as over 100%, and we trust this perturbation theory only up to 8%. Without four-phonon scattering, whose calculated rates are unsure once they are so high, the mean width would be 12.5%. The fitted force constants give no imaginary phonon.", "The solution itself came to 3.53 W/(m K), as a mean over directions. That and the figures below may be far off, and count as no values. In our tests, crystals that were too anharmonic mostly came out at 0.4 to 0.9 times their measured conductivities, but CuI at 4 times. The force constants were fitted to the forces in 58 randomly displaced supercells, with Born charges found by perturbation theory with r²SCAN.", "By direction, the solution came to 4.66 W/(m K) along a, 3.61 along b and 2.32 along c.", "The heat capacity is 2.24 MJ/(m³ K). In displacements as large as classical thermal motion's, the cubic forces are 28% of the harmonic ones. The strongest bonds set that figure, which says little of a loosely held atom. Over all the modes, most of which carry little heat, the phonons' widths are on average 66.4% of their frequencies, and would be 12.5% without four-phonon scattering. Four-phonon collisions make 62% of the scattering of those that carry the heat.", "Half of the heat is carried by phonons below 32 cm⁻¹, and nine tenths below 50, in a spectrum that reaches 2563 and whose widest gap runs from 1399 to 2202. Half is carried by free paths of over 1.6 nm, in modes that hold 0.78% of the heat capacity. Half is carried by phonons that are faster than 1.6 km/s, and half by those that live longer than 0.84 ps. These medians follow whichever modes still carry the heat, so more scattering can raise them. Those figures are of the mean over directions. In the worst one, half of the heat is carried by modes that hold 0.69% of the heat capacity, and the carriers' velocities have a median component that way of 1.5 km/s, and their lifetimes a median of 0.43 ps. In the best, those are 0.23%, 1.4 km/s and 1.1 ps.", "By frequency, 18% of the heat is carried below 20 cm⁻¹, and from there, in steps of 10 cm⁻¹, the shares are 28, 31, 11 and 7%, with 4% above 60. By branch, counted from the lowest at each wavevector, the first 6 carry 21, 29, 22, 10, 10 and 4%, and the other 66 together 4%.", "These are the 8 modes with the largest shares of the heat on this mesh of 250 wavevectors, each with its number of equivalent wavevectors, its frequency, speed and lifetime, and their joint share: branch 3 at q = (0, 1/5, 0), ×2, 28 cm⁻¹, 3.4 km/s, 2.0 ps, 5.4%; branch 3 at q = (1/5, 0, 0), ×2, 28 cm⁻¹, 2.8 km/s, 2.3 ps, 5.2%; branch 2 at q = (0, 1/5, 0), ×2, 12 cm⁻¹, 1.5 km/s, 9.5 ps, 5.0%; branch 2 at q = (1/5, 0, 0), ×2, 15 cm⁻¹, 1.6 km/s, 6.6 ps, 4.7%; branch 1 at q = (1/5, 0, 1/5), ×4, 16 cm⁻¹, 1.4 km/s, 3.5 ps, 3.2%; branch 4 at q = (1/5, 1/5, 1/5), ×8, 38 cm⁻¹, 1.9 km/s, 1.1 ps, 3.0%; branch 3 at q = (1/5, 1/5, 0), ×4, 35 cm⁻¹, 2.3 km/s, 1.1 ps, 2.7%; branch 2 at q = (1/5, 1/5, 0), ×4, 26 cm⁻¹, 2.0 km/s, 1.2 ps, 2.2%. The modes nearest Γ also stand for the longer waves that the mesh misses, so their shares, and those of the lowest frequencies, depend on the mesh. The four-phonon rates are sampled at random, so the lifetime and share of a mode that is scattered mostly that way can be far off.", "It would be 7% higher without four-phonon scattering, the same with one isotope of each element, and the same by relaxation times. Tunnelling between modes gives 98% of it, or 3.4 W/(m K), which is left out of the shares of the heat above. In grains of 100 nm, whose walls scatter every phonon, it is 3.52 W/(m K), or 100% as much. That includes 3.4 W/(m K) of tunnelling, which was calculated again with the walls' scattering added to the modes' widths. Of the heat in those grains, tunnelling aside, half is carried below 32 cm⁻¹ and nine tenths below 51, and the lowest three branches carry 71%. With tunnelling, the conductivity within such a grain is 4.65 W/(m K) along a, 3.60 along b and 2.32 along c. Tunnelling isn't calculated again for the mean values without four-phonon scattering and with one isotope of each element, but is held at 3.4 W/(m K).", "By the fitted force constants, the lowest optical mode at Γ is 28 cm⁻¹, moving the atoms mostly along a, with 91% of its kinetic energy on Cs; and the lowest mode of the waves that double the cell, at q = (0, 0, 1/2), is 19 cm⁻¹, moving the atoms mostly along b, with 79% of its kinetic energy on Cs and 17% on B (11% on B2). Under 40 cm⁻¹ the fit can be off by tens of cm⁻¹, and can hide a weak instability. A mode can be low because its atoms are heavy, so these shares needn't show which atom is held most loosely.", "At 600 K its phonons are strongly damped. Heat then also shifts their frequencies, which is left out, and can change the value by a third or more. The widths and the four-phonon share may be too high, and the conductivity too low, since the crystal has stiff bonds, with phonons up to 2563 cm⁻¹, and where such bonds swing, as in a molecular ion, this method can overstate four-phonon scattering. Hydrogen's zero-point motion is large, and its effect on the force constants is left out. In our test, r²SCAN gave LiH 1.5 times its measured conductivity, and NaH 3 times a pressed pellet's.", "In its harmonic spectrum, by frozen waves, a mode at Γ or on the zone's boundary is too soft, beside the calculation's noise, to be sure of its frequency or that it's real."]}, "run_times": {"this_property": ["Drawing of randomly displaced supercells: 2 s on 4 vCPUs (AMD EPYC).", "r²SCAN single point, 62 runs: from 6 s (72 atoms, 2×2×2 k-mesh) to 16 s (120 atoms, 12 k-points) on 16 vCPUs, summing to 9.7 min.", "r²SCAN DFPT permittivity and Born charges with their ground state (24 atoms, 32 k-points, further k-points of its own for the field's response): 10 s on 16 vCPUs (AMD EPYC).", "phono3py and FourPhonon, phonon Boltzmann transport with three-phonon scattering and randomly sampled four-phonon processes, after a fit of force constants to given forces (24 atoms, 250 three-phonon q-points): 2.9 min on 16 vCPUs (AMD EPYC).", "Together these used 3.4 vCPU-hours."]}}